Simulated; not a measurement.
{"formula": "Ca2Ir2Sn", "space_group": "C2/c", "property": "optical response and colour of a metal", "method": {"name": "r²SCAN", "program": "dft", "known_error": "In our tests on 21 metals, its reflectance near 633 nm missed the measured one by 4 percentage points in the median, but by 19 to 28 in copper, TiN and AuAl₂, and in an earlier test by 38 in VN."}, "notes": ["The spectrum is that of independent particles, without local fields or spin–orbit coupling. The free electrons' damping isn't calculated, but taken as 0.1 eV. The transitions between bands are smeared by 0.1 eV, and their lifetimes, which would smooth peaks and dips, are left out.", "A reflectance is a flat surface's at normal incidence, and the colour is that of its mirror reflection in daylight. They and ε are means over polarisations. The film is free-standing and has that mean ε, and the sunlight is AM1.5G. The sphere is far smaller than the wavelength, and a value for a range is a mean over photon energy. The dip is the lowest clear local minimum from 390 to 750 nm, and its place is only rough.", "The lowest plasmon is taken as the first energy at which ε₁ rises through zero with an ε₂ under 2, or under 5 if that zero is sharp. The strongest peak of energy loss can lie far higher. Over 8 eV ε₁ often grazes zero, so the plasmon can be many eV wide, and another zero could have counted. Its energy hasn't been tested against measurement."], "structure": {"cell": {"a": 10.092, "b": 5.762, "c": 7.932, "beta": 103.63}, "sites": [["Ca", "8f", 0.1461, 0.1428, 0.1446], ["Ir", "8f", 0.1429, 0.3445, 0.5101], ["Sn", "4e", 0, 0.6087, 0.25]], "relaxed_in": "r²SCAN", "starting_structure": "a calculated one from the Open Quantum Materials Database"}, "values": {"unscreened_plasma_energy_of_free_electrons_eV": 1.91, "least_unscreened_plasma_energy_over_polarisations_eV": 1.26, "polarisation_of_plasmon_and_onset": "in the direction in which the crystal conducts best", "lowest_plasmon_eV": 12.53, "interband_onset_eV": null, "reflectance_percent": {"450 nm": 45, "550 nm": 45, "633 nm": 42, "650 nm": 42}, "permittivity_at_633_nm": {"ε1": 7.6, "ε2": 14}, "dip_in_reflectance": {"wavelength_nm": 660, "reflectance_percent": 42}, "interband_ε2": {"0.5 eV": 30, "0.75 eV": 26, "1 eV": 26, "1.25 eV": 20, "1.5 eV": 17, "2 eV": 14, "3 eV": 15, "5 eV": 5.9}, "colour_CIELAB": {"L*": 73, "a*": -3, "b*": -1, "C*": 3}, "sunlight_absorbed_by_an_opaque_piece_percent": 53, "daylight_through_a_10_nm_film_percent": 28, "width_of_hyperbolic_range_eV": 0.0, "absorption_of_a_small_sphere_in_water_um2_per_um3": {"400 to 700 nm": 13, "700 to 1350 nm": 6.0}, "mean_interband_ε2_from_800_to_2500_nm": 24}, "ground_state": {"method": "r²SCAN", "program": "dft", "energy_above_hull_meV_per_atom": 0, "magnetic_order": "none"}, "notes_on_the_results": {"notes": ["The free electrons' plasma energy is 1.91 eV (2.6 at 11° from c, 1.6 along b and 1.3 at 25° from a). The plasmon is given for light polarised in the direction in which the crystal conducts best. That polarisation's ε₁ first rises through zero at 0.71 eV, but with an ε₂ of 32 that is too damped to count as a plasmon. The lowest zero that is sharp, or has little loss, is the plasmon at 12.53 eV.", "For light polarised in the direction in which the crystal conducts best, the ε₂ of the transitions between bands is already over 1 at 0.3 eV, the lowest energy that is looked at, so no onset is given. A clear window, in which it stays under 1 just above the plasmon, is looked for only where the plasmon lies under 5 eV.", "At 633 nm, by axis, ε is 5.3 + 15i nearly perpendicular to the bc plane, 8.6 + 8.5i along b and 8.8 + 19i at 7° from c. Depending on the polarisation, the reflectance runs from 34 to 50%, a contrast of 16 points.", "The absorption of a small sphere of it in water has no strong, clear peak between 0.5 and 5 eV, but rises to 78 μm² per μm³ by 5 eV. The sphere's plasmon needs ε₁ near −3.5 and a small ε₂.", "From 2.37 eV to 3.91 eV, ε₁ is negative for one polarisation and positive for another, and that is the widest of several such stretches. But to count as hyperbolic it has to be larger in size than ε₂ in both, and no such range is 0.05 eV wide. Within that stretch it comes nearest at 3.44 eV, where ε is −3.4 + 11i at 29° from c and 3.5 + 11i along b."]}, "run_times": {"this_property": ["r²SCAN single point with independent-particle optics (10 atoms, 300 k-points, 104 empty bands, k·p interpolation between the k-points): 20 min on 16 vCPUs (AMD EPYC)."]}}